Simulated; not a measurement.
{"formula": "Ti10VBi5", "space_group": "I422", "property": "Bader charges", "method": {"name": "r²SCAN, with Bader's analysis of the density", "program": "our DFT code", "known_error": "In our tests on over 100 crystals, our DFT code's and VASP's mean charges of an element differed by 0.01 e in the median, and by about 0.3 e at most, in perchlorates, where our DFT code's match a calculation with all the electrons."}, "notes": ["Sites are numbered by element in the order of the structure's list, and are given only where an element's atoms differ by 0.05 e or more.", "A Bader charge is not an oxidation state: in a salt it's usually smaller, and in an alloy it also counts how the atoms share the space.", "Our own script averages the atoms' charges, and gives any maximum of the density on a bond between two like atoms of a non-metal or metalloid to those atoms.", "Electrons between the atoms, as in an electride, count as an atom's unless the density has a maximum there.", "The values leave out spin–orbit coupling.", "The remaining notes are on the crystal's structure and ground state.", "r²SCAN can give a metal moments that are too large, or that the real one lacks, and can choose the wrong order."], "values": {"mean_charges_e": {"Ti": 0.85, "V": -0.65, "Bi": -1.58}, "charges_of_unlike_sites_e": {"Ti1": 0.77, "Ti2": 0.87, "Bi1": -1.67, "Bi2": -1.56}, "mean_basin_volumes_Å3": {"Ti": 14.0, "V": 18.3, "Bi": 30.6}}, "structure": {"cell": {"a": 10.73, "c": 5.403}, "sites": [["Ti", "4c", 0, 0.5, 0], ["Ti", "16k", 0.074, 0.2189, 0.226], ["V", "2a", 0, 0, 0], ["Bi", "2b", 0, 0, 0.5], ["Bi", "8j", 0.1644, 0.6644, 0.25]], "relaxed_in": "r²SCAN", "starting_structure": "a calculated one, made by putting other elements into a structure from the Materials Project or the Crystallography Open Database and relaxing it with the learned potential PET-OMat"}, "ground_state": {"method": "r²SCAN", "program": "our DFT code", "energy_above_hull_meV_per_atom": 49, "magnetic_order": "antiferromagnetic"}, "run_times": {"this_property": ["Our DFT code, r²SCAN single point with Bader charges (32 atoms, 144 k-points, spin-polarised): 12 min on 16 vCPUs (AMD EPYC)."]}}